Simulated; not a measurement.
{"formula": "Ca2AgF6", "space_group": "P-1", "property": "relaxed structure and formation energy", "method": {"name": "r²SCAN", "program": "dft", "known_error": "On oxides and halides in our tests, it missed measured formation enthalpies by 0.07 eV per atom and volumes by 1% on average. Its competing phases and elements may have used one too. Put on one zero, their energies agreed within 0.13 meV per atom in nine of ten, but about one magnetic run in fifty ended in another state."}, "notes": ["A learned potential took the relaxation's first steps, and DFT finished it. No distortion of lower symmetry was looked for, except any that an order of spins or orbitals brings, so the crystal may be unstable against one.", "The hull is built from a list of measured and predicted phases of these elements, in the same method. Most of those were relaxed by a learned potential and then loosely by DFT, which in a few left the potential's cell as it was.", "In our tests the cohesive energies of 22 transition metals missed by 0.4 eV per atom on average, and a compound carries its elements' errors in proportion.", "A label such as F1 counts that element's sites, in the structure's order.", "The formation energy is relative to fcc Ag, fcc Ca and F₂ molecules.", "Our list of phases has no other structure of this formula, so none was compared.", "r²SCAN can choose the wrong magnetic order, or give one to a crystal that really has none."], "caution": "Some of these results are doubtful; see the notes after them.", "values": {"formation_energy_eV_per_atom": -3.241, "energy_above_hull_meV_per_atom": 39, "cohesive_energy_eV_per_atom": 4.61, "band_gap_eV": 1.12, "gap_is_direct": false, "least_direct_gap_eV": 1.26, "density_g_per_cm3": 4.1, "volume_Å3_per_atom": 13.6, "magnetic_order": "ferromagnetic", "kind_of_order_is_decided_in_this_method": true, "net_moment_μB_per_formula_unit": 1.0, "dimensions_of_bonding": 3, "is_polar": false, "nearest_neighbours_Å": {"Ag–F": 2.13, "Ca–F": 2.24}, "neighbours": {"Ag": "8 F (4 at 2.13 to 2.15 and 4 at 2.64 to 2.66 Å) [distorted AgF₈ cube]", "Ca": "8 F at 2.24 to 2.54 Å [CaF₈ cube]", "F1": "3 Ca (1 at 2.24, 1 at 2.27 and 1 at 2.33 Å) and 1 Ag at 2.66 Å", "F2": "1 Ag at 2.15 Å and 3 Ca (1 at 2.37, 1 at 2.46 and 1 at 2.54 Å)", "F3": "2 Ag at 2.13 and 2.64 Å and 2 Ca at 2.34 and 2.40 Å"}, "shortest_distances_of_other_pairs_Å": {"Ag–Ca": 3.65, "Ca–Ca": 3.66, "Ag–Ag": 3.9}, "lowest_mixture_of_other_formulas": [{"formula": "CaAgF4", "space_group": "I4/mcm", "share_of_atoms": 0.667, "formation_energy_eV_per_atom": -2.798, "structure_is_by_analogy": true}, {"formula": "CaF2", "space_group": "Fm-3m", "share_of_atoms": 0.333, "formation_energy_eV_per_atom": -4.245, "structure_is_from": "the Materials Project"}], "energy_above_that_mixture_meV_per_atom": 39}, "structure": {"cell": {"a": 3.901, "b": 5.453, "c": 6.442, "alpha": 108.82, "beta": 106.23, "gamma": 94.37}, "sites": [["Ag", "1a", 0, 0, 0], ["Ca", "2i", 0.3256, 0.3341, 0.6652], ["F", "2i", 0.1615, 0.4628, 0.3456], ["F", "2i", 0.1889, 0.9513, 0.3291], ["F", "2i", 0.4539, 0.2563, 0.0134]], "relaxed_in": "r²SCAN", "before_relaxation": {"source": "a calculated one from the Alexandria database", "space_group": "Immm", "cell": {"a": 3.818, "b": 5.486, "c": 12.02}, "sites": [["Ag", "2a", 0, 0, 0], ["Ca", "4i", 0, 0, 0.3304], ["F", "4h", 0, 0.2542, 0.5], ["F", "8l", 0, 0.2518, 0.1694]]}}, "notes_on_the_results": {"notes": ["The crystal's relaxation began in space group Immm with 9 atoms in the primitive cell, and didn't keep that symmetry.", "Through its 8 F, Ag shares edges with 2 Ag and 10 Ca. Through its 8 F, Ca shares edges with 5 Ag and 7 Ca.", "The band gap is indirect, from the zone-boundary point k = (0, 0, 0.5) to a point near k = (−0.29, 0.34, 0.25). Both edges of the gap belong to the minority spin. The least direct gap within one spin lies at a point near k = (−0.05, 0.06, 0.2). Here k is in the reciprocal axes of the conventional cell.", "Without a U, the gap in r²SCAN of a compound with moments on an open d shell can be several times too narrow."]}, "run_times": {"relaxation_and_ground_state": ["The learned potential PET-MAD, first guess at the structure, which DFT may not use (9 atoms): 18 s on 4 vCPUs (AMD EPYC).", "r²SCAN single point, 8 runs (9 atoms): from 8 s (240 k-points, light settings) to 14 s (288 k-points, spin-polarised, light settings) on 4 vCPUs (AMD EPYC), summing to 89 s.", "r²SCAN single point, 16 runs (spin-polarised): from 8 s (18 atoms, 120 k-points, light settings) to 71 s (36 atoms, 144 k-points) on 16 vCPUs (AMD EPYC), summing to 5.3 min.", "r²SCAN relaxation, 5 runs (spin-polarised): from 17 s (18 atoms, 80 k-points, 9 steps) to 62 s (36 atoms, 48 k-points, 10 steps) on 16 vCPUs, summing to 2.9 min.", "r²SCAN single point with band energies, 3 runs (9 atoms, 330 k-points, spin-polarised): from 16 s (bands at 15 k-points) to 35 s (bands at 282 k-points) on 16 vCPUs (AMD EPYC), summing to 69 s.", "Together these used 2.6 vCPU-hours."]}}